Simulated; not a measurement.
{"formula": "Sr2Pd3ZnGe4", "space_group": "P-4m2", "property": "electric field gradients and quadrupole couplings", "method": {"name": "r²SCAN", "program": "our DFT code", "known_error": "In our tests on 74 crystals, 83 quadrupole couplings of various elements lay typically 10% from the measured ones, and within 25% four times in five, though small ones can be far off."}, "notes": ["The gradients are for atoms at rest. Vzz is the tensor's principal value of largest size. A coupling is the size of eQVzz/h, for the isotope's tabulated quadrupole moment Q (Stone, IAEA, INDC(NDS)-0833, 2021). A site's number counts its element's sites in the structure's order."], "caution": "Some of these results are doubtful; see the notes after them.", "structure": {"cell": {"a": 4.374, "c": 10.367}, "sites": [["Sr", "2g", 0, 0.5, 0.2504], ["Pd", "1a", 0, 0, 0], ["Pd", "2g", 0, 0.5, 0.6239], ["Zn", "1b", 0.5, 0.5, 0], ["Ge", "1c", 0.5, 0.5, 0.5], ["Ge", "1d", 0, 0, 0.5], ["Ge", "2g", 0, 0.5, 0.8687]], "relaxed_in": "r²SCAN", "starting_structure": "a calculated one from the Alexandria database"}, "values": {"sites": {"Sr": {"Vzz_1e21_V_per_m2": 2.21, "asymmetry": 0.58, "isotope": "87Sr", "quadrupole_coupling_size_MHz": 16.3, "highest_NQR_line_MHz": 2.64}, "Pd1": {"Vzz_1e21_V_per_m2": 1.81, "asymmetry": 0.0, "isotope": "105Pd", "quadrupole_coupling_size_MHz": 28.9, "highest_NQR_line_MHz": 8.66}, "Pd2": {"Vzz_1e21_V_per_m2": -1.68, "asymmetry": 0.16, "isotope": "105Pd", "quadrupole_coupling_size_MHz": 26.8, "highest_NQR_line_MHz": 7.99}, "Zn": {"Vzz_1e21_V_per_m2": -0.55, "asymmetry": 0.0, "Vzz_axis": "along c", "isotope": "67Zn", "quadrupole_coupling_size_MHz": 1.63, "highest_NQR_line_MHz": 0.488}, "Ge1": {"Vzz_1e21_V_per_m2": -8.77, "asymmetry": 0.0, "isotope": "73Ge", "quadrupole_coupling_size_MHz": 41.5, "highest_NQR_line_MHz": 6.92}, "Ge2": {"Vzz_1e21_V_per_m2": -8.62, "asymmetry": 0.0, "isotope": "73Ge", "quadrupole_coupling_size_MHz": 40.9, "highest_NQR_line_MHz": 6.81}, "Ge3": {"Vzz_1e21_V_per_m2": -1.73, "asymmetry": 0.97, "isotope": "73Ge", "quadrupole_coupling_size_MHz": 8.2, "highest_NQR_line_MHz": 1.26}}}, "ground_state": {"method": "r²SCAN", "program": "our DFT code", "energy_above_hull_meV_per_atom": 33, "magnetic_order": "none"}, "notes_on_the_results": {"notes": ["The gradient at Pd1 and Pd2 is what is left of large parts that cancel. In our repeats of gradients over 0.3 × 10²¹ V/m² that passed our other checks, our DFT code's and VASP's sizes differed by over a quarter at 3 of 36 sites of Pd and 12 of 55 of Pt.", "At Sr, Pd1, Pd2, Ge1, Ge2 and Ge3, a coarser mesh of k-points may change the gradient by up to a quarter, or by 0.04 × 10²¹ V/m² where it is small.", "Where the asymmetry is near 1, Vzz's sign and axis say little."]}, "run_times": {"this_property": ["Our DFT code, r²SCAN single point with electric field gradients, 2 runs (10 atoms): 17 s (968 k-points) and 26 s (1,960 k-points) on 16 vCPUs (AMD EPYC)."]}}